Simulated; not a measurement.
{"fragment": "HF", "formula": "HF", "face": "C54-TiSi₂(131)", "about": "Part of a network of reactions for the thermal atomic layer deposition of TiSi2 on itself. The slab was cut from the crystal at rev-vdW-DF2's lattice (a = 4.805, b = 8.267, c = 8.541 Å), and is 7.5 Å thick, with its lowest 50% of atoms held and Si and Ti outermost. In rev-vdW-DF2 its surface energy is 10% above that of the lowest face that was tried, (111), at chemical potentials midway between those of the film's equilibria with its two neighbouring solids. In rev-vdW-DF2's tests of this slab with Cl, CO and an adatom, a finer k-mesh than the energies' moved an energy of adsorption by up to 0.01 eV (0.8%), a wider cell (where the site was the same) by 0.008 eV (0.5%), and more held layers by 0.01 eV (0.7%), where the percentages are of those energies' mean size. By rev-vdW-DF2's static energies this ending would take up more Si even at the film's Si-poor limit, so a lone fragment here binds to a face that would probably be partly covered. The film is taken to be this form of the crystal, though it may grow in another, or be amorphous.", "method": "Plane-wave PAW DFT. rev-vdW-DF2 made the structures and vibrations, from starts that learned potentials proposed, and r²SCAN+rVV10, optB88-vdW and RPBE are single points on those structures. optB88-vdW is close kin to rev-vdW-DF2, so their agreement shows little, and RPBE has no dispersion, so it binds large fragments too weakly. A star marks what is adsorbed. Each fragment is alone in its cell on a clean face, where a film that grows is crowded and rough. Energies are electronic, with no zero-point energy unless they say so. The slab is Ti24Si48, with its lowest 36 atoms held, in a cell of 1.11 nm² by 22.5 Å, with a dipole correction. Its k-mesh is 2×2 shifted for structures and 3×3 shifted for energies, which are extrapolated from a Gaussian smearing of 0.2 eV. Each energy had a search for lower electronic states. rev-vdW-DF2's also tested for a magnet, and the other methods have spin only where it found one. Free molecules and solids were relaxed in rev-vdW-DF2 too, in cells and meshes of their own, and each method has one cutoff for them and the slab. Atoms count as bonded within 1.22 times the sum of their covalent radii plus 0.1 Å, and hollows of different stacking aren't told apart. Wavenumbers are with the slab held still, so by the reduced mass the stretch of a bond to one of its atoms is too low, by up to about half where that atom is much the lighter.", "search": "The learned potential PET-MAD relaxed 32 starts, which were made by docking it at random sites. It then tried 16 changes to the lowest. Another learned potential relaxed 48 more starts. DFT relaxed 4 of the proposed structures.", "known_errors": ["Against 9 binding energies of H, O and small molecules on Ru, Rh and Ir, derived from measurements, the mean absolute error was 0.33 eV (29% of the mean size) in rev-vdW-DF2, 0.49 (43%) in r²SCAN+rVV10, 0.33 (29%) in optB88-vdW and 0.29 (25%) in RPBE. In rev-vdW-DF2, all of them were too strong. RPBE's error is mostly that of NH₃ and two alkanes, which it binds too weakly or not at all. In rev-vdW-DF2, 7 differences between them of over 0.2 eV (0.61 on average) were 25% off, and 100% had the right sign. So rev-vdW-DF2 missed our pass mark (0.2 eV and 25%, with differences under 50% off and 85% right in sign). Trends between faces are barely tested. No measured case had a halogen, a precursor or a large ligand, or was on Mo or a compound.", "A random 75 early fragments were searched again, about three times as hard and from another seed. In rev-vdW-DF2 that found a state over 0.1 eV lower (3% of a mean formation energy) in 6 of them, by at most 0.8 eV. The larger ones among them had had about 50 to 65 starts on PET-MAD, where later ones have 112."], "first_starts_that_became_something_else_on_PET-MAD": {"F* + H*": 1}, "adsorption_energy_eV": {"reaction": "HF(g) → HF*", "rev-vdW-DF2": -0.81, "r²SCAN+rVV10": -0.9, "optB88-vdW": -0.82, "RPBE": -0.5, "range": "0.40 eV, 53% of their mean size (0.09 eV without RPBE)", "signs": "agree"}, "desorption": {"about": "Whole, by detailed balance with an ideal gas, assuming that every collision sticks with no barrier, on 15 sites a nm². It may react sooner. The adsorbate's atoms vibrate harmonically on a rigid slab, with imaginary modes and those under 50 cm⁻¹ raised to that, which understates the entropy of what is loosely bound.", "°C": [200, 300, 400], "rev-vdW-DF2_zero_point_change_on_adsorbing_eV": -0.0, "free_energy_of_adsorption_at_10_Pa_eV": {"rev-vdW-DF2": [0.2, 0.41, 0.63], "r²SCAN+rVV10": [0.1, 0.32, 0.53], "optB88-vdW": [0.19, 0.4, 0.62], "RPBE": [0.5, 0.72, 0.93]}, "log10_rate_constant_per_s": {"rev-vdW-DF2": [6.4, 7.9, 8.9], "r²SCAN+rVV10": [5.3, 7.0, 8.2], "optB88-vdW": [6.2, 7.8, 8.8], "RPBE": [9.6, 10.5, 11.1], "range": [4.3, 3.5, 2.9], "range_without_RPBE": [1.1, 0.9, 0.7]}}, "in_rev-vdW-DF2": {"bonded": "F to 1 Ti", "bonds_to_the_slab_Å": {"F1–Ti(s)": [2.13]}, "own_bonds_Å": {"F1–H2": 1.03}, "bader_charge_e": -0.19, "bader_charges_e": {"F1": -0.73, "H2": 0.54}, "work_function_eV": {"clean": 4.38, "with_it": 4.49}, "d_band_centre_of_the_bonded_atoms_when_clean_eV": 0.95, "largest_move_of_a_slab_atom_Å": 0.12, "wavenumbers_cm-1": "83 145 223 603 745 2088", "poses_and_their_eV_above_it_on_the_structures_mesh": [["F to 1 Ti", 0.0], ["F to 1 Ti", 0.02], ["F to 1 Ti", 0.16]], "structure_Å": "F1 0.00 0.00 2.01; H2 0.75 -0.59 1.61; Ti(s) -0.48 0.56 0.01"}, "run_times": ["a search for a fragment's poses with the learned potential PET-MAD (74 atoms): 129 s on 16 vCPUs (Intel Xeon).", "relaxations with a learned potential, and not DFT (74 atoms): 9 s on one shared H100.", "rev-vdW-DF2 relaxation of a slab, 5 runs (72 to 74 atoms): 31 to 182 s each on 16 vCPUs (AMD EPYC, Intel Xeon).", "rev-vdW-DF2 single point on a slab, with a search for lower electronic states, 3 runs (72 to 74 atoms): 17 to 180 s each on 16 vCPUs (AMD EPYC, Intel Xeon).", "r²SCAN+rVV10 single point on a slab, with a search for lower electronic states, 2 runs (72 to 74 atoms): 97 to 117 s each on 16 vCPUs (AMD EPYC).", "optB88-vdW single point on a slab, with a search for lower electronic states, 2 runs (72 to 74 atoms): 41 to 104 s each on 16 vCPUs (AMD EPYC, Intel Xeon).", "RPBE single point on a slab, with a search for lower electronic states, 2 runs (72 to 74 atoms): 34 to 38 s each on 16 vCPUs (Intel Xeon).", "rev-vdW-DF2 force constants of an adsorbate by finite differences in the DFT code (74 atoms): 113 s on 16 vCPUs (AMD EPYC)."]}